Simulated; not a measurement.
{"formula": "LiCu6Al", "space_group": "P-6m2", "property": "plasma frequency and Fermi velocity", "method": {"name": "r²SCAN", "program": "The DFT code and BoltzTraP2 26.3.1", "known_error": "In our tests on 28 metals, its plasma frequencies missed the measured ones by 13% in the median and were mostly too high, most of all in the magnets Fe and FeSn, at 1.7 and 2.6 times the measured."}, "notes": ["BoltzTraP2 interpolated the bands from 189 irreducible k-points. The sums over the Fermi surface are at 300 K, without spin–orbit coupling. The plasma frequency is Drude's, unscreened. All electrons are taken to have one mean free path λ, which isn't calculated. Correlations that make electrons heavier are left out."], "values": {"plasma_frequency_eV": 6.61, "rms_fermi_velocity_1e5_m_per_s": 9.12, "resistivity_times_mean_free_path_1e-16_ohm_m2": 10.9, "lowest_plasma_frequency_eV": 6.09, "highest_plasma_frequency_eV": 7.55, "resistivity_times_mean_free_path_along_best_axis_1e-16_ohm_m2": 8.9, "resistivity_times_mean_free_path_along_worst_axis_1e-16_ohm_m2": 12.3}, "structure": {"cell": {"a": 5.108, "c": 4.19}, "sites": [["Li", "1a", 0, 0, 0], ["Cu", "3j", 0.5015, 0.4985, 0], ["Cu", "3k", 0.8319, 0.1681, 0.5], ["Al", "1d", "1/3", "2/3", 0.5]], "relaxed_in": "r²SCAN", "starting_structure": "a calculated one from the Alexandria database"}, "ground_state": {"method": "r²SCAN", "program": "dft", "energy_above_hull_meV_per_atom": 0, "magnetic_order": "none"}, "notes_on_the_results": {"notes": ["The plasma frequency is 6.09 eV in the ab plane and 7.55 along c, with a root mean square of 6.61. On their own k-mesh, these sums have 0.24 states per eV and atom at the Fermi level.", "The resistivity times λ is 12.3 × 10⁻¹⁶ Ω m² in the ab plane and 8.90 along c, with a harmonic mean of 10.9."]}, "run_times": {"this_property": ["r²SCAN single point with band energies, 2 runs (8 atoms, 640 k-points): 12 s (bands at 72 k-points) and 13 s (bands at 189 k-points) on 4 vCPUs (AMD EPYC).", "r²SCAN single point with band energies (8 atoms, 640 k-points, bands at 320 k-points): 9 s on 16 vCPUs (AMD EPYC).", "BoltzTraP2, band interpolation and Boltzmann transport, 2 runs (8 atoms, 5 bands): 9 s (72 irreducible k-points) and 12 s (189 irreducible k-points) on 4 vCPUs (Intel Xeon).", "Together these used 5.5 vCPU-minutes."]}}